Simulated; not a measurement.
{"fragment": "WOCl", "formula": "WOCl", "face": "W(110)", "about": "Part of a network of reactions for the thermal atomic layer deposition of W on itself. The slab was cut from the crystal at rev-vdW-DF2's lattice (a = 3.172 Å), and is 6.7 Å thick, with its lowest 50% of atoms held. In rev-vdW-DF2's tests of this slab with Cl, CO and an adatom, a finer k-mesh than the energies' moved an energy of adsorption by up to 0.04 eV (2.1%), a wider cell (where the site was the same) by 0.010 eV (0.5%), and more held layers by 0.02 eV (0.8%), where the percentages are of those energies' mean size.", "method": "Plane-wave PAW DFT. rev-vdW-DF2 made the structures and vibrations, from starts that learned potentials proposed, and r²SCAN+rVV10, optB88-vdW and RPBE are single points on those structures. optB88-vdW is close kin to rev-vdW-DF2, so their agreement shows little, and RPBE has no dispersion, so it binds large fragments too weakly. A star marks what is adsorbed. Each fragment is alone in its cell on a clean face, where a film that grows is crowded and rough. Energies are electronic, with no zero-point energy unless they say so. The slab is W64, with its lowest 32 atoms held, in a cell of 1.14 nm² by 22.5 Å, with a dipole correction. Its k-mesh is 3×3 for structures and 3×3 for energies, which are extrapolated from a Gaussian smearing of 0.2 eV. Each energy had a search for lower electronic states. rev-vdW-DF2's also tested for a magnet, and the other methods have spin only where it found one. Free molecules and solids were relaxed in rev-vdW-DF2 too, in cells and meshes of their own, and each method has one cutoff for them and the slab. Atoms count as bonded within 1.22 times the sum of their covalent radii plus 0.1 Å, and hollows of different stacking aren't told apart. Wavenumbers are with the slab held still, so by the reduced mass the stretch of a bond to one of its atoms is too low, by up to about half where that atom is much the lighter.", "search": "The learned potential PET-MAD relaxed 112 starts, which were made by docking it at random sites. It then tried 64 changes to the lowest. Another learned potential relaxed 144 more starts. DFT relaxed 3 of the proposed structures.", "known_errors": ["Against 9 binding energies of H, O and small molecules on Ru, Rh and Ir, derived from measurements, the mean absolute error was 0.33 eV (29% of the mean size) in rev-vdW-DF2, 0.49 (43%) in r²SCAN+rVV10, 0.33 (29%) in optB88-vdW and 0.29 (25%) in RPBE. In rev-vdW-DF2, all of them were too strong. RPBE's error is mostly that of NH₃ and two alkanes, which it binds too weakly or not at all. In rev-vdW-DF2, 7 differences between them of over 0.2 eV (0.61 on average) were 25% off, and 100% had the right sign. So rev-vdW-DF2 missed our pass mark (0.2 eV and 25%, with differences under 50% off and 85% right in sign). Trends between faces are barely tested. No measured case had a halogen, a precursor or a large ligand, or was on Mo or a compound.", "In all 26 whole reactions that were checked against tabulated enthalpies (of metal halides, carbonyls and RuO₄), all four methods put the way from the gaseous precursor to the film too far uphill, by a mean 1.6 to 1.9 eV a molecule (47% to 57% of the mean size). Their spread doesn't show this error, and how it's shared among the steps is unknown.", "A random 75 early fragments were searched again, about three times as hard and from another seed. In rev-vdW-DF2 that found a state over 0.1 eV lower (3% of a mean formation energy) in 6 of them, by at most 0.8 eV. The larger ones among them had had about 50 to 65 starts on PET-MAD, where later ones have 112."], "first_starts_that_became_something_else_on_PET-MAD": {"WO* + Cl*": 6, "W* + Cl* + O*": 6}, "adsorption_energy_eV": {"reaction": "WOCl(g) → WOCl*", "unpaired_electrons_in_the_gas": 3, "rev-vdW-DF2": -6.66, "r²SCAN+rVV10": -6.76, "optB88-vdW": -6.56, "RPBE": -5.34, "range": "1.42 eV, 22% of their mean size (0.20 eV without RPBE)", "signs": "agree"}, "formation_energy_eV": {"reaction": "W(solid) + HCl(g) + H2O(g) → WOCl* + 1.5 H2(g)", "rev-vdW-DF2": -2.59, "r²SCAN+rVV10": -2.71, "optB88-vdW": -2.79, "RPBE": -1.95, "range": "0.84 eV, 33% of their mean size (0.20 eV without RPBE)", "signs": "agree"}, "desorption": {"about": "Whole, by detailed balance with an ideal gas, assuming that every collision sticks with no barrier, on 15 sites a nm². It may react sooner. The adsorbate's atoms vibrate harmonically on a rigid slab, with imaginary modes and those under 50 cm⁻¹ raised to that, which understates the entropy of what is loosely bound.", "°C": [200, 300, 400], "rev-vdW-DF2_zero_point_change_on_adsorbing_eV": 0.04, "free_energy_of_adsorption_at_10_Pa_eV": {"rev-vdW-DF2": [-5.15, -4.85, -4.55], "r²SCAN+rVV10": [-5.25, -4.95, -4.65], "optB88-vdW": [-5.05, -4.75, -4.45], "RPBE": [-3.83, -3.53, -3.23]}, "log10_rate_constant_per_s": {"rev-vdW-DF2": [-51.2, -39.0, -30.4], "r²SCAN+rVV10": [-52.2, -39.9, -31.2], "optB88-vdW": [-50.1, -38.1, -29.7], "RPBE": [-37.1, -27.4, -20.6], "range": [15.1, 12.5, 10.6], "range_without_RPBE": [2.1, 1.8, 1.5]}}, "in_rev-vdW-DF2": {"bonded": "W to 4 W; Cl to 1 W; O to 1 W", "bonds_to_the_slab_Å": {"W1–W(s)": [2.56, 2.56, 2.81, 2.95], "Cl2–W(s)": [2.63], "O3–W(s)": [1.99]}, "own_bonds_Å": {"W1–Cl2": 2.38, "W1–O3": 1.87}, "bader_charge_e": -0.88, "bader_charges_e": {"W1": 0.74, "Cl2": -0.59, "O3": -1.03}, "work_function_eV": {"clean": 5.02, "with_it": 4.88}, "d_band_centre_of_the_bonded_atoms_when_clean_eV": 0.0, "largest_move_of_a_slab_atom_Å": 0.24, "wavenumbers_cm-1": "84 93 103 137 175 219 308 416 664", "poses_and_their_eV_above_it_on_the_structures_mesh": [["W to 4 W; Cl to 1 W; O to 1 W", 0.0], ["W to 4 W; O to 2 W", 0.47], ["W to 4 W; Cl to 1 W; O to 1 W", 0.62]], "structure_Å": "W1 0.00 0.00 1.97; Cl2 1.84 -1.30 2.76; O3 -1.52 1.07 2.19; W(s) -0.88 -1.37 -0.01; W(s) -1.81 1.28 0.24; W(s) 1.89 -1.33 0.13; W(s) 0.99 1.29 -0.01"}, "run_times": ["a search for a fragment's poses with the learned potential PET-MAD (67 atoms): 249 s on 16 vCPUs (AMD EPYC).", "relaxations with a learned potential, and not DFT (67 atoms): 17 s on one shared H100.", "rev-vdW-DF2 relaxation of a slab, 4 runs (64 to 67 atoms): 78 to 392 s each on 16 vCPUs (AMD EPYC, Intel Xeon).", "rev-vdW-DF2 single point on a slab, with a search for lower electronic states, 3 runs (64 to 67 atoms): 35 to 814 s each on 16 vCPUs (AMD EPYC, Intel Xeon).", "r²SCAN+rVV10 single point on a slab, with a search for lower electronic states, 2 runs (64 to 67 atoms): 196 to 202 s each on 16 vCPUs (Intel Xeon).", "optB88-vdW single point on a slab, with a search for lower electronic states, 2 runs (64 to 67 atoms): 75 to 155 s each on 16 vCPUs (AMD EPYC, Intel Xeon).", "RPBE single point on a slab, with a search for lower electronic states, 2 runs (64 to 67 atoms): 36 to 53 s each on 16 vCPUs (AMD EPYC, Intel Xeon).", "rev-vdW-DF2 force constants of an adsorbate by finite differences in the DFT code (67 atoms): 579 s on 16 vCPUs (AMD EPYC)."]}